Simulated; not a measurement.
{"formula": "FePd5Cu4", "space_group": "P4/mmm", "property": "orbital make-up of the electronic states", "method": {"name": "r²SCAN, with Löwdin's projections of the states", "program": "our DFT code", "known_error": "In our tests on 61 crystals, our DFT code and VASP agreed within 0.05 eV on a centre and 1 point on a share nine times in ten, but another choice of orbitals often changes a share by 10 to 60% of itself, and typically moves a centre by 0.1 eV, or by 0.3 for an early metal's d and 0.7 for a metal's p."}, "notes": ["Our DFT code projects the states on free atoms' orbitals, made orthogonal by Löwdin's method, and our own script averages over energy, so counts and shares are approximate.", "A shell's centre is the mean energy of the middle 80% of its filled states, over all its element's atoms, and its marks are the means around their 10% and 90% points. Its count includes its share of the bonds, so a formally empty shell has one too.", "Energies are from the Fermi level, and states are counted down to −12 eV. A shell may have gaps between its marks, so its centre is a mean and needn't be a level. Weight in a distant band can pull a mark far out, and the centre too.", "Densities of states are of both spins, and are converged to about 5%, except beside narrow peaks and in dips. Those at the Fermi level are averaged over about 0.1 eV, so beside a steep edge they take in its tail.", "The rest of the states lies in shells that aren't named, such as most elements' outer s, or in no orbital, as between the atoms. Most metals' empty p shells aren't projected on, so their neighbours' counts and shares take in part of that weight.", "The remaining notes are on the crystal's structure and ground state.", "r²SCAN puts the magnetic metals Cr, Fe and Co too low in energy beside many of their compounds, so one that has been made can seem unstable, most of all where that element is among its competing phases.", "r²SCAN can give a metal moments that are too large, or that the real one lacks, and can choose the wrong order."], "caution": "The crystal's structure or ground state is in some doubt; see the notes after the results.", "values": {"filled_shells": {"Fe 3d": {"electrons_per_atom": 6.4, "centre_eV": -3.96, "lower_mark_eV": -5.7, "upper_mark_eV": -1.3}, "Pd 4d": {"electrons_per_atom": 9.5, "centre_eV": -2.84, "lower_mark_eV": -4.9, "upper_mark_eV": -0.8}, "Cu 3d": {"electrons_per_atom": 9.8, "centre_eV": -2.07, "lower_mark_eV": -3.8, "upper_mark_eV": -0.9}}, "states_at_the_fermi_level_per_eV_per_atom": 0.36, "mean_states_per_eV_per_atom_in_ranges_from_the_fermi_level": {"−1.5 to 0 eV": 1.86, "−0.3 to 0 eV": 0.52, "0 to 0.3 eV": 0.36, "0 to 1.5 eV": 0.45}, "shares_at_the_fermi_level_percent": {"Pd 4d": 30, "Fe 3d": 26, "Cu 3d": 17, "the rest": 27}, "states_at_the_fermi_level_per_eV_per_atom_of_its_element": {"Fe 3d": 0.93, "Pd 4d": 0.22, "Cu 3d": 0.16}}, "structure": {"cell": {"a": 3.02, "c": 14.651}, "sites": [["Fe", "1a", 0, 0, 0], ["Pd", "1d", 0.5, 0.5, 0.5], ["Pd", "2h", 0.5, 0.5, 0.1003], ["Pd", "2h", 0.5, 0.5, 0.3006], ["Cu", "2g", 0, 0, 0.203], ["Cu", "2g", 0, 0, 0.4009]], "relaxed_in": "r²SCAN", "starting_structure": "a calculated one from the Open Quantum Materials Database"}, "ground_state": {"method": "r²SCAN", "program": "our DFT code", "energy_above_hull_meV_per_atom": 14, "magnetic_order": "ferromagnetic", "kind_of_order_is_decided_in_this_method": false}, "notes_on_the_results": {"notes": ["Within 1.5 eV of the Fermi level the density of states, per eV and atom and averaged over about 0.1 eV, is highest (3.43) at −1.45 eV. It stays above half of that from −1.83 to −0.93 eV, which reaches beyond those 1.5 eV. Within 1.5 eV of the Fermi level it is lowest (0.34) at +0.30 eV.", "The remaining notes are on the crystal's structure and ground state.", "The magnetic order is undecided, since the lowest states are too close to rank with confidence."]}, "run_times": {"this_property": ["Our DFT code, r²SCAN single point with density of states (10 atoms, 432 k-points, 2,420-point k-mesh for the density of states, spin-polarised): 50 s on 16 vCPUs (AMD EPYC)."]}}